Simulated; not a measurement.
{"formula": "SrYGa", "space_group": "Cmcm", "property": "orbital make-up of the electronic states", "method": {"name": "r²SCAN, with Löwdin's projections of the states", "program": "our DFT code", "known_error": "In our tests on 61 crystals, our DFT code and VASP agreed within 0.05 eV on a centre and 1 point on a share nine times in ten, but another choice of orbitals often changes a share by 10 to 60% of itself, and typically moves a centre by 0.1 eV, or by 0.3 for an early metal's d and 0.7 for a metal's p."}, "notes": ["Our DFT code projects the states on free atoms' orbitals, made orthogonal by Löwdin's method, and our own script averages over energy, so counts and shares are approximate.", "A shell's centre is the mean energy of the middle 80% of its filled states, over all its element's atoms, and its marks are the means around their 10% and 90% points. Its count includes its share of the bonds, so a formally empty shell has one too.", "Energies are from the Fermi level, and states are counted down to −17 eV. A shell may have gaps between its marks, so its centre is a mean and needn't be a level. Weight in a distant band can pull a mark far out, and the centre too.", "Densities of states are of both spins, and are converged to about 5%, except beside narrow peaks and in dips. Those at the Fermi level are averaged over about 0.1 eV, so beside a steep edge they take in its tail.", "The rest of the states lies in shells that aren't named, such as most elements' outer s, or in no orbital, as between the atoms. Most metals' empty p shells aren't projected on, so their neighbours' counts and shares take in part of that weight.", "The empty d shell of Sr is projected on for the shares, and not for the counts.", "The d shells of Sr and Y are wide enough to take in part of the neighbours' states, so their weight in the filled states and at the Fermi level can be too high."], "caution": "The crystal's structure or ground state is in some doubt; see the notes after the results.", "structure": {"cell": {"a": 4.312, "b": 23.229, "c": 4.101}, "sites": [["Sr", "4c", 0, 0.1808, 0.25], ["Y", "4c", 0, 0.4376, 0.25], ["Ga", "4c", 0, 0.0357, 0.25]], "relaxed_in": "r²SCAN", "starting_structure": "a calculated one from the Alexandria database"}, "values": {"filled_shells": {"Y 4d": {"electrons_per_atom": 2.0, "centre_eV": -1.45, "lower_mark_eV": -5.4, "upper_mark_eV": -0.2}, "Ga 4s": {"electrons_per_atom": 1.2, "centre_eV": -6.12, "lower_mark_eV": -8.2, "upper_mark_eV": -2.6}, "Ga 4p": {"electrons_per_atom": 2.5, "centre_eV": -1.88, "lower_mark_eV": -5.4, "upper_mark_eV": -0.5}}, "states_at_the_fermi_level_per_eV_per_atom": 0.62, "mean_states_per_eV_per_atom_in_ranges_from_the_fermi_level": {"−1.5 to 0 eV": 0.83, "−0.3 to 0 eV": 0.74, "0 to 0.3 eV": 0.7, "0 to 1.5 eV": 0.89}, "shares_at_the_fermi_level_percent": {"Y 4d": 43, "Sr 4d": 33, "Ga 4p": 13, "the rest": 11}, "states_at_the_fermi_level_per_eV_per_atom_of_its_element": {"Sr 4d": 0.61, "Y 4d": 0.81, "Ga 4s": 0.008, "Ga 4p": 0.24}}, "ground_state": {"method": "r²SCAN", "program": "our DFT code", "energy_above_hull_meV_per_atom": 83, "magnetic_order": "antiferromagnetic"}, "notes_on_the_results": {"notes": ["Within 1.5 eV of the Fermi level the density of states, per eV and atom and averaged over about 0.1 eV, is highest (1.09) at −0.45 eV. Within 1.5 eV of the Fermi level it is lowest (0.59) at the lower end of that range.", "The remaining notes are on the crystal's structure and ground state.", "Only some starts reach its moments, and DFT often gives such a metal moments that the real one lacks, so this one's may not be real."]}, "run_times": {"this_property": ["Our DFT code, r²SCAN single point with density of states, 2 runs (12 atoms, 216 k-points, 720-point k-mesh for the density of states, spin-polarised): 5.6 to 7.0 min each on 16 vCPUs (AMD EPYC).", "Of these, the runs added for the analysis of the shells (methods run: r²SCAN) used 90 vCPU-minutes.", "Of these, the runs added for the analysis of the Fermi level (methods run: r²SCAN) used 1.9 vCPU-hours.", "A calculation may also rest on runs that weren't added for it."]}}